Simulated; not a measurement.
{"formula": "Zr4RhBi2", "space_group": "I4/mcm", "property": "Bader charges", "method": {"name": "r²SCAN, with Bader's analysis of the density", "program": "our DFT code", "known_error": "In our tests on over 100 crystals, our DFT code's and VASP's mean charges of an element differed by 0.01 e in the median, and by about 0.3 e at most, in perchlorates, where our DFT code's match a calculation with all the electrons."}, "notes": ["A Bader charge is not an oxidation state: in a salt it's usually smaller, and in an alloy it also counts how the atoms share the space.", "Our own script averages the atoms' charges, and gives any maximum of the density on a bond between two like atoms of a non-metal or metalloid to those atoms.", "Electrons between the atoms, as in an electride, count as an atom's unless the density has a maximum there.", "The values leave out spin–orbit coupling."], "values": {"mean_charges_e": {"Zr": 1.16, "Rh": -2.02, "Bi": -1.32}, "mean_basin_volumes_Å3": {"Zr": 17.5, "Rh": 22.5, "Bi": 37.6}}, "structure": {"cell": {"a": 11.207, "c": 5.337}, "sites": [["Zr", "16k", 0.0836, 0.202, 0], ["Rh", "4a", 0, 0, 0.25], ["Bi", "8h", 0.1416, 0.6416, 0]], "relaxed_in": "r²SCAN", "starting_structure": "a calculated one, made by putting other elements into a structure from the Materials Project or the Crystallography Open Database and relaxing it with the learned potential PET-OMat"}, "ground_state": {"method": "r²SCAN", "program": "our DFT code", "energy_above_hull_meV_per_atom": 29, "magnetic_order": "none"}, "run_times": {"this_property": ["Our DFT code, r²SCAN single point with Bader charges (14 atoms, 320 k-points): 69 s on 4 vCPUs (AMD EPYC)."]}}